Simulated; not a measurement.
{"title": "A matched pair for the selective deposition of Ru: Ru(EtCp)₂, with IiPr as the inhibitor, on Ru(0001) and on SiO₂", "precursor": "Ru(EtCp)₂ [bis(ethylcyclopentadienyl)ruthenium]", "inhibitor": "IiPr [1,3-diisopropylimidazol-2-ylidene]", "series": ["Selective deposition: Ru(EtCp)₂ [bis(ethylcyclopentadienyl)ruthenium], after each inhibitor, on two surfaces. The first is bare Ru(0001), and the second is amorphous SiO₂ with 4.1 OH per nm²"], "method": "Plane-wave PAW DFT, on periodic slabs. Learned potentials quenched any glass and proposed the poses and paths, and r²SCAN+rVV10 refined the lowest, so it gives the structures, bond lengths and charges. The other functionals' energies are single points on those structures, with hybrids only where the slab has a gap. A lower pose or path may exist, and only a few sorts of first reaction were searched. On a layer those were up to three sorts at what is left of the surface, and one attack on the inhibitor.", "known_errors": "Such calculations failed our test of whether they predict a measured selectivity. A kinetic rule, which we fixed beforehand, turned their energies into a call of growth on one surface, on the other, or with no selectivity. It was right for 22 of 50 published cases (44%), where always saying “no selectivity” is right for 25. Of the 25 selective cases it got 6 and had 3 backwards, and it called 9 of the other 25 selective. Where all the functionals agreed it was right for 19 of 38. On 24 further cases it got 11, as does that same guess. This tests the slabs, the energies and that rule together, and says nothing of any one energy's accuracy. The simpler comparisons of rates that are given here weren't tested themselves, and neither they nor the methods' agreement should be read as a forecast of whether or where a film grows. Each surface is one small, ideal patch, which is taken to stay as it is. A rate is that of the most reactive site that was found, however scarce, so a face with few such sites can seem as reactive as one with many. Steps, grain boundaries, dirt, later reactions, the precursor's decomposition in the gas and the growth of nuclei are left out, so a ratio of first steps' rates isn't a film's selectivity. This method's transition states missed our check against measurements: r²SCAN+rVV10 put 18 of 19, mostly of small molecules on silicon and metals, lower against the gas than experiments do, and was off by 0.38 eV on average (76% of their mean size, or 3.7 decades in a rate at 250 °C), and rev-vdW-DF2 by 0.30 eV (59%). A second check judged r²SCAN+rVV10's mean errors by pass marks that we fixed beforehand. Its measurements are mostly of small molecules, and its desorptions mostly of weakly bound ones, near 200 K. The 55 free-energy barriers to desorption from metals were 22% off, mostly too high, which passes, but is no better than guessing one value for all (rev-vdW-DF2 was 30% off, mostly too low, and misses). Without Au and Ag r²SCAN+rVV10's error is 32%, which would miss. The 31 on bare oxides and graphite were 18% off, which passes (rev-vdW-DF2 was 29% off, and misses). The 20 prefactors of desorption were 1.5 decades off, mostly too high, which only just passes, but is no better than guessing one value for all. The 16 free-energy barriers to a first reaction on metals were 26% off, mostly too low, which misses (rev-vdW-DF2 was 26% off, mostly too low, and misses). The 14 free-energy barriers to a layer's decomposition on metals were 51% off, mostly too high, which misses, and is no better than guessing one value for all (rev-vdW-DF2 was 50% off, and misses). The worst was four times too high, in a perfect layer that left its fragments no free site, and 3 more layers gave no value. The 10 chances that a precursor reacts at a collision were 4.2 decades off, too high in 8, which misses, and is no better than guessing one value for all (rev-vdW-DF2 was 4.0 decades off, too high in 8, and misses). About half of those references are our estimates from the dose that saturates a face, whereas the calculation is for its best site. The 12 chances that H₂ or CH₄ reacts at a collision with a metal were 1.6 decades off, too high in 12, which passes (rev-vdW-DF2 was 1.0 decades off, too high in 10, and passes). The 43 full layers' densities were 27% off, which misses. On metals the outcome was right for 42 of 43 molecules that react on heating, and 18 of 27 that leave whole, which misses. Another 5 of its slowest cases hadn't ended. No rate was checked for a precursor of Mo, Ru or Hf, on a native oxide, or for any precursor on a layer. The SiO₂ slab isn't in its lowest form. The values here count from the slab as it was prepared, unless they say otherwise.", "definitions": "Energies are electronic ones, in eV, with no zero-point term. A binding energy, a top and a reaction energy count from the surface and the molecule apart, and are negative where they lie lower. A reaction's top is its highest saddle, or what stands in for one, and its products may lie higher still. Its barrier is that top above the whole molecule's bound state, as it's given. No barrier was searched between that state and the gas or a path's start, so the desorption barrier is taken as the binding's size. A reaction's values are those of the site where its path was followed, and its product may lie lower at another. A table of the fastest reaction's rates takes each method's own fastest at each temperature. But on a layer each reaction's way in from the gas was followed too, and gives the top where it's the harder step. A star marks what is bound to the surface, and ·H a molecule or ligand that has taken up a hydrogen.", "rates": {"about": "Rates are by transition-state theory, from each named method's energies on r²SCAN+rVV10's structures, with a value for each temperature. The spread is the range of the methods' logarithms. rev-vdW-DF2 and optB88-vdW are close kin, so their agreement shows little. Gases are ideal, with their translation, rigid rotation, symmetry number and spin. Calculated vibrations are r²SCAN+rVV10's harmonic ones, of the whole molecule and of the surface's light atoms that it engages. A small imaginary one counts as real, and any under 50 cm⁻¹ is raised to that. Estimated vibrations come from a rule of ours, which turns a gas's rigid motions into soft vibrations and is fitted to calculated ones, so their prefactors are only typical ones. On 919 calculated states, most of them outside that fit, it misses the free energy's thermal part by 12% on average (about 13-fold in a rate at 280 °C), and by far more with bulky ligands, so it's shifted to match a like calculated state where there is one. For a bulky precursor that is bonded or reacting on an insulator's layer, that shift instead comes from fits of ours to how tightly its structure is held, made on about 4,000 calculated states. With each face left out in turn, they miss those states' thermal part by 5% on average (about threefold in a rate at 250 °C). They're less sure in the most crowded states, and at a top that is no saddle. On a conductor's layer the same fits are used, and are less sure, since they were made on insulators. They're corrected there by half of their mean miss on the clean face, for that precursor or else for others. Every site is taken to cover 0.2 nm², to match the calculated one, to ignore its neighbours and to trap each molecule that strikes it while it's empty. Desorption follows from that by detailed balance. “At once” marks a constant over kT/h, about 10¹³ s⁻¹, where this theory fails and no spread is given. A reaction's rate is how fast an unreacted site is converted for good, if that were its only reaction. A product can fall back until its by-product leaves, or until a further step uses it up, which is assumed to take a second. Only the time that a site spends unreacted is counted, so a rate can exceed that step's. A reaction with no barrier, whose product lies below the bound molecule, is taken straight from the gas, with no wait as that molecule, so its rate is an upper limit. An H atom that splits off an arriving molecule on a metal is assumed not to return. The rate includes the wait for a molecule, so it can't exceed the collisions, and methods that all reach that limit may still differ on the barrier. Tunnelling, other conformers and a weakly bound molecule's free gliding are left out, so the spread isn't the whole error. These are single steps on an ideal face, and not rates of growth.", "celsius": [150, 250, 350], "pressures_Pa": {"precursor": 10, "inhibitor": 100}}, "surfaces": {"Ru(0001)": {"is": "bare Ru(0001)", "work_function_eV": {"r²SCAN+rVV10": 5.15}}, "SiO₂": {"is": "amorphous SiO₂ with 4.1 OH per nm²", "note": "This is one patch of 1.5 nm² of one glass, whose sites differ from each other and from other patches'. It has strained small rings, and hollows about 5 Å deep.", "slab's_band_edges_from_the_vacuum_eV": {"r²SCAN+rVV10": {"highest_filled": -8.15, "lowest_empty": -1.93}, "HSE06-D3(BJ)": {"highest_filled": -9.09, "lowest_empty": -1.75}}}}, "precursor_on_the_clean_surfaces": {"Ru(0001)": {"doubts": ["Some of these results are doubtful; see the notes after them."], "whole_molecule": {"shortest_distances_Å": {"its Ru to the face's Ru": 2.56, "its C to the face's Ru": 2.14}, "its_most_stretched_bond": "Ru–C, by 114%", "bader_charge_of_the_bound_molecule_e": -0.38, "binding_energy_eV": {"r²SCAN+rVV10": -3.15, "rev-vdW-DF2": -2.7, "optB88-vdW": -2.62, "spread": "0.53 eV (17%)"}, "vibrations": "calculated", "desorption": {"log10_prefactor_per_second_at_250_C": 18.1, "log10_rate_constant_per_second": {"r²SCAN+rVV10": [-20.3, -13.0, -8.0], "rev-vdW-DF2": [-15.0, -8.6, -4.3], "optB88-vdW": [-14.0, -7.9, -3.7], "spread": [6.3, 5.1, 4.3]}}}, "fastest_reaction_by_r²SCAN+rVV10_at_250_C": {"equation": "Ru(EtCp)₂ → C₁₄H₁₇Ru* + H*, by C–H scission", "doubts": ["Its top is the highest structure on the lowest way through all that DFT's search calculated, and may be no true saddle.", "Some of these results are doubtful; see the notes after them."], "sort": "scission of one of its C–H bonds", "lengths_at_its_top_Å": {"C–H, parting": 1.44}, "bader_charge_of_the_gas's_atoms_at_its_end_e": -0.59, "barrier_eV": {"r²SCAN+rVV10": 0.21, "rev-vdW-DF2": 0.18, "optB88-vdW": 0.22, "spread": "0.04 eV (19%)"}, "reaction_energy_eV": {"r²SCAN+rVV10": -3.94, "rev-vdW-DF2": -3.44, "optB88-vdW": -3.31, "spread": "0.63 eV (16%)"}, "vibrations": "calculated", "log10_prefactor_per_second_at_250_C": 13.0, "notes_on_the_results": {"doubts": ["An approximate top stands in for its transition state, so its rate is rough.", "On its path the molecule comes near its periodic image, so the values include that contact."]}}, "log10_rate_of_the_fastest_reaction_per_site_per_second": {"r²SCAN+rVV10": [4.2, 4.1, 4.1], "rev-vdW-DF2": [4.2, 4.1, 4.1], "optB88-vdW": [4.2, 4.1, 4.1], "spread": [0.0, 0.0, 0.0]}, "other_reactions": [{"equation": "Ru(EtCp)₂ → Ru(EtCp)* + EtCp*", "no_result": "DFT followed it, but its top, its product or its rate was unsound, so its values are left out. As calculated it wasn't clearly faster than those that are given, though it might be."}], "notes_on_the_results": {"doubts": ["The bound molecule comes within 2.3 Å of its periodic image, so its energy includes that contact.", "The bound molecule has a bond far longer than in the gas (Ru–C, by 114%), so it's only loosely called whole. Its binding, and the barriers that count from it, are those of a molecule that has already opened or partly come apart."]}}, "SiO₂": "It isn't given here."}, "inhibitor_on_the_clean_surfaces": {"Ru(0001)": {"doubts": ["Some of these results are doubtful; see the notes after them."], "whole_molecule": {"shortest_distances_Å": {"its N to the face's Ru": 2.07, "its C to the face's Ru": 2.13}, "its_most_stretched_bond": "C–N, by 8%", "bader_charge_of_the_bound_molecule_e": -0.58, "binding_energy_eV": {"r²SCAN+rVV10": -3.28, "rev-vdW-DF2": -2.8, "optB88-vdW": -2.68, "spread": "0.60 eV (18%)"}, "vibrations": "calculated", "desorption": {"log10_prefactor_per_second_at_250_C": 19.9, "log10_rate_constant_per_second": {"r²SCAN+rVV10": [-19.7, -12.1, -7.0], "rev-vdW-DF2": [-14.0, -7.5, -3.1], "optB88-vdW": [-12.4, -6.2, -2.0], "spread": [7.3, 5.9, 5.0]}}}, "fastest_reaction_by_r²SCAN+rVV10_at_250_C": {"equation": "IiPr → C₉H₁₅N₂* + H*, by C–H scission", "doubts": ["Some of these results are doubtful; see the notes after them."], "sort": "scission of one of its C–H bonds", "lengths_at_its_top_Å": {"C–H, parting": 1.54}, "bader_charge_of_the_gas's_atoms_at_its_end_e": -1.13, "barrier_eV": {"r²SCAN+rVV10": 0.65, "rev-vdW-DF2": 0.63, "optB88-vdW": 0.74, "spread": "0.11 eV (17%)"}, "top_eV": {"r²SCAN+rVV10": -2.63, "rev-vdW-DF2": -2.17, "optB88-vdW": -1.94, "spread": "0.69 eV (26%)"}, "reaction_energy_eV": {"r²SCAN+rVV10": -3.47, "rev-vdW-DF2": -2.94, "optB88-vdW": -2.66, "spread": "0.81 eV (23%)"}, "vibrations": "calculated", "log10_prefactor_per_second_at_250_C": 13.2, "notes_on_the_results": {"doubts": ["By r²SCAN+rVV10 at 250 °C its H could return within a second, so its rate holds only if that H is carried off.", "On its path the molecule comes near its periodic image, so the values include that contact.", "Its reaction energy is that of a lower form of the product, to which no way was calculated."]}}, "log10_rate_of_the_fastest_reaction_per_site_per_second": {"r²SCAN+rVV10": [5.3, 5.3, 5.2], "rev-vdW-DF2": [5.3, 5.3, 5.2], "optB88-vdW": [5.2, 5.3, 5.2], "spread": [0.1, 0.0, 0.0]}, "notes_on_the_results": {"doubts": ["The bound molecule comes within 2.9 Å of its periodic image, so its energy includes that contact."]}}, "SiO₂": {"cell": "1.45 nm², 101 atoms before the gas, 1×1 k-points and 540 eV", "whole_molecule": {"shortest_distances_Å": {"its C to the face's Si": 1.94}, "bader_charge_of_the_bound_molecule_e": 0.11, "binding_energy_eV": {"r²SCAN+rVV10": -1.64, "rev-vdW-DF2": -1.61, "optB88-vdW": -1.89, "HSE06-D3(BJ)": -1.73, "ωB97M-V": -1.66, "spread": "0.28 eV (17%)"}, "vibrations": "calculated", "desorption": {"log10_prefactor_per_second_at_250_C": 18.3, "log10_rate_constant_per_second": {"r²SCAN+rVV10": [0.4, 3.9, 6.2], "rev-vdW-DF2": [0.9, 4.2, 6.5], "optB88-vdW": [-2.5, 1.5, 4.2], "HSE06-D3(BJ)": [-0.5, 3.1, 5.5], "ωB97M-V": [0.3, 3.8, 6.1], "spread": [3.4, 2.7, 2.3]}}}, "fastest_reaction_by_r²SCAN+rVV10_at_250_C": {"equation": "O–H* + IiPr → O* and (IiPr·H)*", "doubts": ["Some of these results are doubtful; see the notes after them."], "sort": "protonation of its carbene by the face's O–H", "bader_charge_of_the_gas's_atoms_at_its_end_e": 0.7, "reaction_energy_eV": {"r²SCAN+rVV10": -2.43, "rev-vdW-DF2": -2.38, "optB88-vdW": -2.75, "HSE06-D3(BJ)": -2.48, "ωB97M-V": -2.36, "spread": "0.39 eV (16%)"}, "vibrations": "calculated", "notes_on_the_results": {"doubts": ["No barrier was found on the path to its product, so its rate is an upper limit."]}}, "log10_rate_of_the_fastest_reaction_per_site_per_second": {"r²SCAN+rVV10": [5.3, 5.3, 4.6], "rev-vdW-DF2": [5.3, 5.3, 4.3], "optB88-vdW": [5.3, 5.3, 5.2], "HSE06-D3(BJ)": [5.3, 5.3, 4.9], "ωB97M-V": [5.3, 5.3, 4.1], "spread": [0.0, 0.0, 1.1]}}}, "inhibitor_layers": {"Ru(0001)": {"form": "a layer of C₉H₁₅N₂ from IiPr, held by N–Ru and C–Ru bonds (IiPr → C₉H₁₅N₂* + ½ H₂)", "doubts": ["Some of these results are doubtful; see the notes after them."], "molecules_in_the_cell": 3, "molecules_per_nm2": 1.9, "height_Å": 5.0, "bonds_to_the_face": {"N–Ru": {"for_each_molecule": 2.0, "mean_Å": 2.21}, "C–Ru": {"for_each_molecule": 4.3, "mean_Å": 2.23}}, "share_of_the_face_hidden_from_above": 0.93, "widest_opening_from_above_Å": 1.7, "widest_opening_with_one_missing_Å": 6.1, "energy_of_adding_the_first_eV": {"r²SCAN+rVV10": -2.81, "rev-vdW-DF2": -2.4, "optB88-vdW": -2.32, "spread": "0.49 eV (17%)"}, "notes_on_the_results": {"doubts": ["The program warned of the cell with 4 molecules (density in vacuum)."]}}, "SiO₂": {"form": "a layer of C₉H₁₇N₂ from IiPr, in place of some of the face's H (IiPr + H* → C₉H₁₇N₂*)", "doubts": ["Some of these results are doubtful; see the notes after them."], "molecules_in_the_cell": 1, "molecules_per_nm2": 0.7, "height_Å": 3.5, "share_of_the_face_hidden_from_above": 0.36, "widest_opening_from_above_Å": 8.3, "face's_protons_left_in_the_cell": {"O–H": 5}, "energy_of_adding_the_first_eV": {"r²SCAN+rVV10": -2.48, "rev-vdW-DF2": -2.45, "optB88-vdW": -2.82, "HSE06-D3(BJ)": -2.54, "ωB97M-V": -2.44, "spread": "0.38 eV (15%)"}, "notes_on_the_results": {"doubts": ["The layer that we call full hides 36% of the face, not counting the face's own groups, and has an opening 8.3 Å wide. One more molecule can be added, and only our criterion on its energy stops the layer there."]}}}, "precursor_on_a_full_layer": {"Ru(0001)": {"cell": "1.57 nm², with 178 atoms in the slab and its layer, 2×2 k-points and a cutoff of 510 eV", "doubts": ["Some of these results are doubtful; see the notes after them."], "not_searched": ["The clean face's reaction Ru(EtCp)₂ → Ru(EtCp)* + EtCp* wasn't searched here."], "whole_molecule": {"shortest_distances_Å": {"its H to an inhibitor's H": 2.08}, "height_of_its_Ru_above_the_undisturbed_layer's_highest_heavy_atom_Å": 2.8, "bader_charge_of_the_bound_molecule_e": 0.0, "binding_energy_eV": {"r²SCAN+rVV10": -0.81, "rev-vdW-DF2": -0.7, "optB88-vdW": -1.0, "spread": "0.30 eV (37%)"}, "vibrations": "estimated", "desorption": {"log10_prefactor_per_second_at_250_C": 18.2, "log10_rate_constant_per_second": {"r²SCAN+rVV10": [9.9, 11.5, 12.6], "rev-vdW-DF2": [11.3, 12.6, "at once"], "optB88-vdW": [7.7, 9.7, 11.1], "spread": [3.6, 2.9, null]}}}, "fastest_reaction_by_r²SCAN+rVV10_at_250_C": {"equation": "Ru(EtCp)₂ → C₁₄H₁₇Ru* + H*, by C–H scission", "doubts": ["Some of these results are doubtful; see the notes after them."], "sort": "scission of one of its C–H bonds", "lengths_at_its_top_Å": {"C–H, parting": 1.41}, "barrier_eV": {"r²SCAN+rVV10": 1.59, "rev-vdW-DF2": 1.69, "optB88-vdW": 1.8, "spread": "0.21 eV (13%)"}, "reaction_energy_eV": {"rev-vdW-DF2": 0.5, "optB88-vdW": 0.3}, "vibrations": "estimated", "log10_prefactor_per_second_at_250_C": 12.4, "notes_on_the_results": {"doubts": ["By r²SCAN+rVV10 at 250 °C its H could return within a second, so its rate holds only if that H is carried off.", "The search took the layer to a lower form. Relaxed alone in r²SCAN+rVV10, it lies 0.17 eV lower for the reaction's top and 0.17 eV lower for the products on the surface, and those energies count from it. No barrier to the layer's change was calculated."]}}, "log10_rate_of_the_fastest_reaction_per_site_per_second": {"r²SCAN+rVV10": [-9.8, -8.4, -7.3], "rev-vdW-DF2": [-12.4, -10.4, -9.0], "optB88-vdW": [-10.2, -8.6, -7.5], "spread": [2.6, 2.0, 1.7]}, "notes_on_the_results": {"doubts": ["The search took the layer to a lower form. Relaxed alone in r²SCAN+rVV10, it lies 0.27 eV lower for the bound precursor, and that energy counts from it. No barrier to the layer's change was calculated."]}}}, "precursor_on_a_layer_with_one_molecule_missing": {"SiO₂": "The cell holds one molecule, so this is the clean surface."}, "comparison": {"about": "These are calculated steps on ideal slabs, and no forecast of whether or where a film grows, even where the methods agree. A rule that we built on such steps called 22 of 50 published cases of selective deposition rightly (44%), where always saying “no selectivity” gets 25. What follows comes from the same states as the rates above. The precursor's uptake is how often an empty site gains it for at least a second. Where the bound molecule stays that long, every collision is assumed to count, less any that a calculated saddle before that state turns back. Otherwise it's the collisions times the chance of its likeliest reaction that leaves its central atom there. It has a range where a product can fall back or carry that atom off, or where the whole molecule, if it ignored its neighbours, would fill most sites but leaves within a second, as the further step that uses that state up takes a second or no time. Where r²SCAN+rVV10 has a by-product leave within that second, its calculated exit is the further step, and gives no range. By our own criterion the inhibitor stays where a lone molecule takes the layer's form within 100 s at 100 Pa, and then can't return to the gas within a second. A form that loses an H to a metal, or an acidic one to a bare metallic nitride's N or a metal's adsorbed O (whose hop to the metal is assumed), stays instead unless it's over 0.2 eV uphill in free energy, with that H adsorbed or gone as H₂ at 0.1 Pa, and always where we lack the H's energy. The layer is then taken to be complete, unless heat removes one of its molecules, or takes one over the top of a scission on a metal (other than a β hydrogen's), within a second, which may only thin it, and the precursor then has no rate. Nor has it where a form that wouldn't last crosses such a top, or loses one of two fragments other than H, sooner than it returns to the gas. Otherwise, where no form stays the surface is taken to be clean, though a few molecules may still break there, and where only another form does, whose layer wasn't calculated, the precursor has no rate. A layer is full by our own cut-off on what a further molecule gains, and a missing molecule's site is as it was before the inhibitor came. Further bonds, cross-links and reactions of a molecule's leftover ligands are left out, and only a few sorts of loss were searched. A form that has given off a by-product is assumed not to return, though on a hydroxylated oxide it might, by taking a neighbouring OH's proton.", "the_inhibitor's_fate": {"Ru(0001)": {"note": "These leave out its decomposition, which has no calculated rate.", "r²SCAN+rVV10": ["stays unless it decomposes", "stays unless it decomposes", "stays unless it decomposes"], "rev-vdW-DF2": ["stays unless it decomposes", "stays unless it decomposes", "stays unless it decomposes"], "optB88-vdW": ["stays unless it decomposes", "stays unless it decomposes", "stays unless it decomposes"]}, "SiO₂": {"note": "These leave out its decomposition, which has no calculated rate.", "r²SCAN+rVV10": ["stays", "stays", "doesn't stay"], "rev-vdW-DF2": ["stays", "stays", "doesn't stay"], "optB88-vdW": ["stays", "stays", "stays"], "HSE06-D3(BJ)": ["stays", "stays", "has no known fate (its layer's energies and a lone molecule's disagree)"], "ωB97M-V": ["stays", "stays", "doesn't stay"]}}, "at_250_C": {"the inhibitor": "By r²SCAN+rVV10, on Ru(0001) the inhibitor stays unless it decomposes, and on SiO₂ it stays. On Ru(0001) no rate is given for the layer's loss by heat or H₂. On SiO₂ one more molecule would still lower the free energy, by about 0.2 eV, so a real layer may be denser, and may block better. On SiO₂ the layer that we call full hides only 36% of the face, not counting any groups of the face's own. On SiO₂ no rate is given for the layer's loss by heat or H₂. The film's own surface is like Ru(0001), so in this model further doses of the inhibitor would fare on the film as they do there."}}, "run_times": {"about": "Measured hours of all the calculations that this pair draws on, most of which other records share. A card is a GPU.", "programs": ["dft", "dft", "PET-MAD-S 1.6.0", "dft-python", "simple-dftd3 1.7"], "r²SCAN+rVV10": {"core_hours": 1399.18, "card_hours": 0.26}, "rev-vdW-DF2": {"core_hours": 140.05}, "optB88-vdW": {"core_hours": 149.4}, "HSE06-D3(BJ)": {"core_hours": 13.97, "card_hours": 0.01}, "ωB97M-V": {"core_hours": 63.85, "card_hours": 0.02}, "searches, and other runs": {"core_hours": 308.14, "card_hours": 0.12}}}